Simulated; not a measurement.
{"material": "amorphous SiO₂/largely crystalline HfO₂ with an oxide layer of 50% Dy and 50% Mg", "family": "dipole layers between amorphous silica and largely crystalline hafnia", "design": {"dopant": "Mg", "codopant": "Dy", "share": 50}, "added_cations_1e14_per_cm2": {"Dy": 3.63, "Mg": 3.63}, "method": "Learned potentials made this structure. NEP89 quenched the two films, and PET-MAD relaxed them, and then, with every mass set to 25 u, melted the middle of the stack at 5000 K, held it at 3200 K for 4.5 ps, cooled it to 1400 K in 9 ps and then to 100 K, and relaxed it. r²SCAN in our DFT code at 500 eV (PAW, Γ point, dipole correction) then relaxed it for up to 12 steps, towards 0.12 eV/Å. Atoms tagged 0 stayed where the potentials put them, and those tagged 2 moved as one body. The undoped stacks' and crystalline oxides' values were calculated beforehand in our DFT code, with the same PAW files. A threshold shift is the vacuum step of a blank, which is the same stack with a layer of HfO₂, less this stack's. The learned potential is poor for open 4f shells, so it melted Y in place of Dy, and only the DFT relaxation tells the two apart. There Dy is trivalent, with its 4f electrons held in the core, so their levels are left out of the gap.", "check_against_measurements": "This method missed its check: for six elements, differences between mean shifts were 0.32 V off, where 0.25 was allowed and predicting no change gives 0.44. That supports a large change's direction, and not its size. The other quantities are unchecked. Measured with Dy alone, in other stacks: about −0.25 V from a 1 nm cap, of which an unknown share reached the interface (Van Elshocht et al., Journal of Vacuum Science and Technology B 27, 209, 2009).", "limits": "There is no silicon channel, gate metal or fixed charge, and the layer was put at the interface by hand. The potentials have no explicit long-range electrostatics. PET-MAD's energies favour large dipoles more than r²SCAN's do, so it probably exaggerates differences between layers. The slab's free faces can set its gap. The melt's height is fixed by an assumed volume for each oxide, which the added thickness mostly repeats.", "note": "This is one small glass. Its step scatters from glass to glass by 0.6 to 1.2 V, depending on the layer, so only the mean of many is a prediction. A state's shares are as our DFT code divides it among the atoms, and another division would give other shares.", "caution": "Some of these results are doubtful; see the notes after them.", "zero_of_the_shifts": "The blank only adds HfO₂ to HfO₂, which should shift nothing, yet its vacuum step lies 0.26 ± 0.05 V from that of the stack with no layer, for an unknown cause. So the zero of these shifts is unsure by about that much, and those from the blank were mostly more negative than the measured ones.", "threshold_shift_of_all_cells_V": {"mean": -0.388, "standard_error": 0.078, "cells": 128, "mean_from_the_stack_with_no_layer": -0.124}, "r2SCAN": {"vacuum_step_hafnia_less_silica_eV": -2.203, "slab_gap_eV": 4.17, "highest_filled_state_shares": {"Si": 0.03, "O": 0.96, "Hf": 0.0, "Dy": 0.01, "Mg": 0.0}, "lowest_empty_state_shares": {"Si": 0.0, "O": 0.4, "Hf": 0.6, "Dy": 0.0, "Mg": 0.0}, "threshold_shift_V": 0.408, "largest_force_left_eV_per_angstrom": 0.459, "dopants": {"Dy": {"effective_coordination_number": 4.85, "oxygen_bond_angstrom": 2.213, "share_of_its_oxygens_on_Si": 0.71, "share_of_its_oxygens_on_Hf": 0.41}, "Mg": {"effective_coordination_number": 4.1, "oxygen_bond_angstrom": 2.037, "share_of_its_oxygens_on_Si": 0.31, "share_of_its_oxygens_on_Hf": 0.81}}, "Si_O_Si_bridges": 40, "oxygens_on_one_Si": 16, "O_O_bonds": 0}, "structure_from_the_learned_potentials": {"cell_angstrom": [10.5, 10.5, 29.0], "elements": "Si O O Si O O Si O O O O O O O O O O O Si Si O Si O O O O Si Si O O Si O O Si Si O Si O Si Si O O O O Si Si O O O O O O O Si Si O O O Si Si Si O O Si O O O Si O O O Si O O O O Hf O O O O Hf O O O O Hf O O O O O O Hf O Hf O O Hf O O O O Hf Hf Hf Hf Hf O Hf Hf Hf Hf O Hf Hf Hf O Hf O O O O Hf O Hf O O O O O O O O O O Hf O O Hf O Hf O O O O O Dy O Mg Dy Dy O Dy O Mg O O O O Mg Mg", "tags": "001001101000110110010000100110111011001001111000011011011100100101110101111211211112112222121222212212221121211121221122111221112212122211222112111111111111111111", "positions_angstrom": [[9.808, 4.388, 6.219], [6.827, 3.411, 8.013], [10.023, 6.807, 12.392], [0.954, 9.727, 6.667], [6.502, 7.398, 5.671], [4.935, 6.666, 10.087], [2.938, 4.461, 9.31], [2.878, 5.903, 8.575], [8.638, 7.443, 10.031], [0.759, 0.532, 5.681], [5.803, 4.938, 6.223], [9.678, 7.114, 7.675], [4.803, 3.402, 16.708], [4.026, 1.565, 11.719], [9.866, 4.404, 7.834], [3.077, 8.368, 9.398], [6.729, 7.872, 13.159], [4.779, 7.23, 7.508], [6.358, 0.833, 6.655], [5.989, 9.305, 13.123], [8.28, 4.0, 5.825], [10.03, 7.358, 6.111], [0.396, 3.266, 5.726], [7.738, 0.859, 7.553], [6.055, 4.338, 10.517], [0.888, 8.255, 5.985], [6.811, 3.658, 6.417], [10.08, 7.118, 10.767], [2.513, 9.919, 11.42], [4.859, 0.7, 7.371], [10.46, 4.339, 9.339], [2.58, 7.329, 11.812], [6.394, 2.033, 12.587], [3.263, 0.778, 7.805], [5.814, 3.294, 9.278], [3.372, 4.731, 10.898], [3.914, 7.117, 8.851], [10.159, 9.804, 7.689], [5.568, 1.202, 11.406], [6.037, 6.415, 6.866], [4.265, 3.652, 8.832], [0.952, 1.628, 14.684], [5.992, 1.809, 9.965], [1.511, 3.762, 9.206], [4.931, 5.379, 11.066], [0.844, 1.93, 6.532], [7.196, 6.24, 8.025], [6.655, 10.052, 5.674], [10.175, 5.834, 5.545], [1.404, 1.762, 11.374], [0.187, 5.793, 10.064], [2.39, 1.992, 7.095], [0.587, 8.361, 10.492], [2.693, 0.956, 10.959], [7.415, 8.677, 6.068], [4.63, 8.96, 13.928], [9.543, 3.489, 10.313], [3.138, 0.96, 9.394], [9.21, 0.554, 8.2], [8.287, 7.394, 8.443], [2.4, 2.351, 14.776], [6.299, 2.237, 5.81], [8.869, 8.301, 5.424], [2.196, 8.477, 10.788], [10.222, 1.77, 7.731], [4.954, 5.455, 12.681], [5.876, 10.124, 11.684], [7.353, 1.352, 13.796], [7.6, 8.695, 7.71], [9.063, 0.449, 9.779], [2.43, 9.941, 7.335], [10.218, 7.354, 13.942], [2.759, 0.15, 19.935], [1.203, 8.399, 18.708], [6.165, 5.261, 19.886], [6.236, 8.991, 23.565], [7.925, 0.897, 19.409], [1.396, 0.664, 17.73], [2.737, 8.994, 23.567], [4.508, 0.041, 17.505], [9.753, 5.455, 19.96], [5.703, 6.946, 14.646], [8.884, 1.26, 13.33], [4.482, 6.588, 21.563], [3.788, 5.916, 17.556], [2.678, 5.633, 19.86], [4.48, 2.59, 23.139], [9.734, 6.552, 23.524], [0.984, 9.313, 21.754], [2.734, 3.739, 23.576], [7.405, 2.445, 18.491], [6.231, 1.297, 23.51], [1.074, 5.818, 17.372], [2.734, 10.428, 22.034], [0.976, 1.342, 21.554], [6.236, 10.428, 22.037], [4.48, 1.338, 21.553], [7.847, 5.447, 17.585], [9.735, 10.432, 22.04], [9.736, 8.996, 23.572], [9.891, 0.305, 19.777], [4.485, 9.311, 21.748], [7.984, 1.341, 21.558], [4.486, 7.844, 23.143], [2.698, 9.64, 18.148], [1.223, 1.617, 19.5], [0.981, 2.59, 23.144], [3.235, 3.917, 17.641], [6.229, 3.739, 23.567], [0.846, 6.552, 19.347], [7.934, 6.322, 19.37], [0.092, 2.209, 16.618], [7.987, 7.844, 23.144], [5.861, 8.088, 16.304], [6.232, 5.179, 22.043], [2.733, 5.18, 22.049], [4.574, 6.514, 19.428], [1.09, 6.548, 14.594], [0.985, 7.846, 23.149], [9.732, 1.3, 23.514], [3.074, 2.659, 19.16], [6.3, 5.108, 15.066], [7.847, 9.875, 18.081], [9.734, 5.182, 22.05], [7.987, 6.59, 21.562], [2.472, 6.897, 16.15], [6.46, 7.664, 19.244], [9.428, 3.823, 16.162], [7.985, 4.064, 21.757], [7.988, 9.313, 21.751], [6.108, 0.138, 19.88], [2.734, 6.551, 23.52], [0.233, 2.935, 18.493], [2.73, 1.297, 23.505], [0.983, 4.066, 21.762], [6.237, 6.549, 23.514], [9.574, 5.789, 16.623], [3.732, 6.304, 14.794], [4.479, 4.061, 21.752], [7.982, 2.593, 23.144], [9.731, 3.741, 23.576], [5.981, 9.156, 17.98], [2.034, 3.143, 16.247], [0.98, 6.593, 21.566], [2.831, 3.6, 13.834], [2.712, 8.825, 16.236], [4.105, 8.343, 18.874], [9.807, 1.673, 11.277], [10.391, 8.908, 14.024], [10.087, 0.161, 14.528], [2.556, 5.648, 12.981], [7.051, 3.603, 16.748], [6.935, 2.335, 14.981], [5.111, 3.494, 14.162], [9.644, 0.511, 16.431], [9.822, 9.474, 17.955], [6.783, 10.372, 14.108], [9.457, 7.317, 18.213], [9.101, 6.758, 14.997], [3.715, 1.439, 14.824], [4.124, 10.119, 15.411], [4.463, 1.248, 19.551]]}, "structure_after_r2SCAN": {"cell_angstrom": [10.5, 10.5, 29.0], "elements": "Si O O Si O O Si O O O O O O O O O O O Si Si O Si O O O O Si Si O O Si O O Si Si O Si O Si Si O O O O Si Si O O O O O O O Si Si O O O Si Si Si O O Si O O O Si O O O Si O O O O Hf O O O O Hf O O O O Hf O O O O O O Hf O Hf O O Hf O O O O Hf Hf Hf Hf Hf O Hf Hf Hf Hf O Hf Hf Hf O Hf O O O O Hf O Hf O O O O O O O O O O Hf O O Hf O Hf O O O O O Dy O Mg Dy Dy O Dy O Mg O O O O Mg Mg", "tags": "001001101000110110010000100110111011001001111000011011011100100101110101111211211112112222121222212212221121211121221122111221112212122211222112111111111111111111", "positions_angstrom": [[9.808, 4.388, 6.219], [6.827, 3.411, 8.013], [10.108, 6.777, 12.315], [0.954, 9.727, 6.667], [6.502, 7.398, 5.671], [4.963, 6.667, 10.048], [2.938, 4.462, 9.306], [2.878, 5.903, 8.575], [8.663, 7.444, 10.025], [0.759, 0.532, 5.681], [5.803, 4.938, 6.223], [9.678, 7.114, 7.675], [4.828, 3.45, 17.249], [4.128, 1.544, 11.69], [9.866, 4.404, 7.834], [3.111, 8.392, 9.39], [6.816, 7.83, 13.022], [4.779, 7.23, 7.508], [6.358, 0.833, 6.655], [6.094, 9.265, 12.946], [8.28, 4.0, 5.825], [10.03, 7.358, 6.111], [0.396, 3.266, 5.726], [7.738, 0.859, 7.553], [6.025, 4.292, 10.551], [0.888, 8.255, 5.985], [6.811, 3.658, 6.417], [10.135, 7.144, 10.699], [2.532, 9.954, 11.418], [4.859, 0.7, 7.371], [10.493, 4.38, 9.316], [2.617, 7.365, 11.78], [6.517, 1.991, 12.41], [3.263, 0.778, 7.805], [5.81, 3.292, 9.261], [3.371, 4.748, 10.89], [3.914, 7.117, 8.851], [10.159, 9.804, 7.689], [5.651, 1.14, 11.278], [6.037, 6.415, 6.866], [4.265, 3.652, 8.832], [1.116, 1.629, 14.508], [5.996, 1.777, 9.844], [1.522, 3.751, 9.18], [4.924, 5.401, 11.031], [0.844, 1.93, 6.532], [7.196, 6.24, 8.025], [6.655, 10.052, 5.674], [10.175, 5.834, 5.545], [1.477, 1.819, 11.368], [0.27, 5.848, 9.981], [2.39, 1.992, 7.095], [0.62, 8.408, 10.457], [2.747, 0.982, 10.957], [7.415, 8.677, 6.068], [4.7, 8.95, 13.68], [9.59, 3.579, 10.342], [3.159, 0.969, 9.39], [9.21, 0.554, 8.2], [8.287, 7.394, 8.443], [2.539, 2.386, 14.698], [6.299, 2.237, 5.81], [8.869, 8.301, 5.424], [2.226, 8.516, 10.77], [10.222, 1.77, 7.731], [4.951, 5.538, 12.631], [5.981, 10.073, 11.502], [7.407, 1.359, 13.701], [7.6, 8.695, 7.71], [9.085, 0.478, 9.783], [2.43, 9.941, 7.335], [10.163, 7.383, 13.843], [2.8, 0.096, 19.664], [1.668, 8.022, 18.126], [6.267, 5.279, 19.61], [6.293, 8.964, 23.291], [7.988, 0.913, 19.145], [1.249, 0.405, 17.532], [2.794, 8.966, 23.293], [4.576, 0.09, 17.247], [9.798, 5.375, 19.697], [5.656, 6.931, 14.439], [8.951, 1.322, 13.259], [4.539, 6.561, 21.289], [3.855, 6.018, 17.354], [2.769, 5.492, 19.575], [4.538, 2.563, 22.865], [9.791, 6.525, 23.25], [1.041, 9.285, 21.48], [2.791, 3.711, 23.303], [7.69, 2.487, 18.214], [6.289, 1.27, 23.236], [1.169, 5.554, 17.218], [2.792, 10.4, 21.76], [1.033, 1.315, 21.28], [6.293, 10.401, 21.763], [4.537, 1.31, 21.279], [7.988, 5.461, 17.312], [9.792, 10.405, 21.766], [9.793, 8.968, 23.298], [9.906, 0.215, 19.562], [4.542, 9.283, 21.474], [8.041, 1.314, 21.284], [4.543, 7.817, 22.87], [2.84, 9.654, 17.848], [1.191, 1.491, 19.241], [1.039, 2.563, 22.87], [3.077, 4.03, 17.718], [6.286, 3.712, 23.293], [0.907, 6.454, 19.092], [8.042, 6.324, 19.092], [0.102, 2.267, 16.354], [8.044, 7.817, 22.87], [5.884, 8.119, 16.069], [6.289, 5.151, 21.769], [2.79, 5.152, 21.775], [4.701, 6.566, 19.154], [0.954, 6.564, 14.652], [1.042, 7.819, 22.875], [9.789, 1.272, 23.24], [2.915, 2.626, 19.1], [6.116, 5.045, 14.95], [7.915, 9.915, 17.798], [9.791, 5.155, 21.776], [8.044, 6.563, 21.288], [2.472, 6.998, 16.124], [6.582, 7.669, 18.941], [9.554, 3.865, 15.782], [8.042, 4.037, 21.483], [8.045, 9.286, 21.478], [6.155, 0.187, 19.591], [2.792, 6.524, 23.246], [0.232, 2.851, 18.251], [2.787, 1.27, 23.231], [1.04, 4.038, 21.488], [6.294, 6.521, 23.24], [9.708, 5.74, 16.33], [3.651, 6.452, 14.649], [4.537, 4.034, 21.478], [8.039, 2.565, 22.87], [9.789, 3.714, 23.302], [6.056, 9.201, 17.724], [2.157, 3.048, 16.192], [1.037, 6.566, 21.292], [2.916, 3.667, 13.774], [2.826, 8.914, 15.92], [4.272, 8.429, 18.688], [9.861, 1.738, 11.236], [10.407, 8.924, 13.886], [10.224, 0.204, 14.305], [2.474, 5.698, 12.963], [6.922, 3.66, 16.624], [6.897, 2.371, 14.834], [5.168, 3.473, 13.794], [9.612, 0.615, 16.108], [9.863, 9.645, 17.543], [6.841, 10.366, 13.943], [9.675, 7.356, 18.049], [9.004, 6.783, 14.823], [3.91, 1.55, 14.689], [4.244, 10.155, 15.133], [4.474, 1.323, 19.26]]}, "notes_on_the_results": {"known_limit": "Where our DFT code holds a lanthanide's 4f shell in the core, it uses pslibrary's PAW files with an added f projector. That projector was set by agreement with VASP, so a repeat in VASP isn't wholly independent. "}, "run_times": ["melt and quench of 2 cells with the learned potential PET-MAD, 64 runs (162 atoms): 2,444 to 7,464 s each on 4 vCPUs (AMD EPYC, Intel Xeon).", "r²SCAN relaxation in our DFT code, 128 runs (162 atoms): 111 to 1,557 s each on 16 vCPUs (AMD EPYC, Intel Xeon).", "HSE06 single point in our DFT code, 4 runs (162 atoms): 434 to 1,188 s each on 16 vCPUs (AMD EPYC, Intel Xeon)."]}